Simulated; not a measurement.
{"formula": "RuSbP", "space_group": "Pmn2_1", "property": "band gap under pressure", "method": {"name": "r²SCAN, from cells of slightly less and more volume with the shape and atoms relaxed, at 0 K", "program": "dft", "known_error": "In our tests of r²SCAN on nine mostly stiff crystals without moments, the gap's dE/d ln V was on average 1.0 eV from the measured one and its dE/dP 7 meV per GPa, though a soft crystal's error per GPa can be many times that."}, "notes": ["The slopes leave out spin–orbit coupling, which can change them."], "caution": "Some of these results are doubtful; see the notes after them.", "values": {"gap_slope_with_pressure_meV_per_GPa": 1.3, "gap_slope_with_log_volume_eV": -0.2, "least_direct_gap_slope_with_log_volume_eV": -1.07, "hydrostatic_bulk_modulus_GPa": 152}, "structure": {"cell": {"a": 3.066, "b": 5.561, "c": 6.306}, "sites": [["Ru", "2a", 0, 0.2139, 0], ["Sb", "2a", 0, 0.413, 0.3786], ["P", "2a", 0, 0.063, 0.6466]], "relaxed_in": "r²SCAN", "starting_structure": "a calculated one from the Open Quantum Materials Database"}, "ground_state": {"method": "r²SCAN", "program": "dft", "energy_above_hull_meV_per_atom": 61, "band_gap_eV": 0.28, "band_gap_with_spin_orbit_eV": 0.22, "magnetic_order": "none"}, "notes_on_the_results": {"notes": ["With 1% less and more volume (steps of 0.01 in ln V), and the shape and atoms relaxed, the pressure changes by +1.56 and −1.49 GPa, which is a bulk modulus of 152 GPa. Each 1% of volume changes a by 0.45%, b by 0.26% and c by 0.29%.", "The r²SCAN gap changes by +2 meV when squeezed and by −2 meV when stretched, so dE/d ln V is −0.20 eV and dE/dP is 1.3 meV per GPa.", "The least direct gap changes by +10 meV when squeezed and by −11 meV when stretched, so its dE/d ln V is −1.07 eV and its dE/dP is 7.0 meV per GPa.", "A slope of under 1 eV in the volume is within the method's error, so even its sign is unsure.", "The remaining notes are on the crystal's structure and ground state.", "In r²SCAN, a gap as narrow as this crystal's is often half the real one, or less."]}, "run_times": {"this_property": ["r²SCAN relaxation in a fixed cell, 6 runs (6 atoms, 360 k-points): from 14 s (1 step) to 38 s (5 steps) on 4 vCPUs (AMD EPYC), summing to 2.7 min.", "r²SCAN single point with band energies, 3 runs (6 atoms, 216 k-points): from 17 s (bands at 209 k-points) to 23 s (bands at 215 k-points) on 4 vCPUs (AMD EPYC), summing to 59 s.", "Together these used 15 vCPU-minutes."]}}